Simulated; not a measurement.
{"formula": "C6H6NO6P", "space_group": "P2_1", "property": "spin–orbit splittings at the band edges", "method": {"name": "r²SCAN with spin–orbit coupling", "program": "dft", "known_error": "In our tests on 11 semiconductors with no atom heavier than tellurium, r²SCAN's split-off energies were typically 5% under the measured ones (in Carrier and Wei, arXiv:cond-mat/0403409), while its gaps are usually too narrow, and its spin splittings have had only one test against measurement (Sakano et al., arXiv:1205.3005)."}, "notes": ["The bands, and so the gap, were made self-consistent with spin–orbit coupling, with no atom moved.", "Coordinates of k are in the reciprocal axes of the conventional cell.", "The remaining notes are on the crystal's structure and ground state.", "In a crystal of molecules, the gap in r²SCAN+rVV10 was typically 35 to 45% narrower than by G₀W₀ in our tests."], "values": {"r²SCAN_gap_without_the_coupling_eV": 2.91, "r²SCAN_gap_with_the_coupling_eV": 2.91, "valence_top_at": "zone-boundary point k = (0.5, 0, 0)", "conduction_bottom_at": "zone-boundary point k = (0.5, 0, −0.5)", "valence_spin_splitting_meV": 0, "valence_spin_splitting_coefficient_α_eV_Å": "under 0.05", "conduction_spin_splitting_meV": 0, "conduction_spin_splitting_coefficient_α_eV_Å": "under 0.05"}, "structure": {"cell": {"a": 5.302, "b": 6.157, "c": 12.225, "beta": 103.23}, "sites": [["C", "2a", -0.0024, -0.0005, 0.3417], ["C", "2a", 0.0925, 0.8004, 0.385], ["C", "2a", 0.1045, 0.0964, 0.2602], ["C", "2a", 0.2917, 0.7052, 0.3453], ["C", "2a", 0.3018, 1, 0.2195], ["C", "2a", 0.3957, 0.8001, 0.2625], ["H", "2a", 0.0142, 0.7209, 0.4487], ["H", "2a", 0.1558, 0.5814, 0.6294], ["H", "2a", 0.18, 0.2056, 0.948], ["H", "2a", 0.2501, 0.5843, 0.9937], ["H", "2a", 0.3864, 0.0829, 0.1584], ["H", "2a", 0.4492, 0.2202, 0.7658], ["P", "2a", 0.0813, 0.8719, 0.9016], ["O", "2a", 0.0145, 0.3028, 0.2256], ["O", "2a", 0.1325, 0.3752, 0.0363], ["O", "2a", 0.1991, 0.0963, 0.8888], ["O", "2a", 0.3051, 0.7161, 0.9563], ["O", "2a", 0.3057, 0.4151, 0.4658], ["O", "2a", 0.419, 0.921, 0.6403], ["N", "2a", 0.4003, 0.5002, 0.3937]], "relaxed_in": "r²SCAN+rVV10", "starting_structure": "a measured one from the Crystallography Open Database"}, "ground_state": {"method": "r²SCAN+rVV10", "program": "dft", "energy_above_hull_meV_per_atom": 345, "magnetic_order": "none"}, "notes_on_the_results": {"notes": ["Without the coupling, neither edge is a threefold level that lies clear of the other bands, so no split-off energy is given.", "Spins at the valence edge: the band's two branches lie within 1 meV of each other. Near the zone-boundary point k = (0.5, 0, 0) they have no splitting that is linear in k, or one with a coefficient under 0.05 eV Å.", "Spins at the conduction edge: the band's two branches lie within 1 meV of each other. Near the zone-boundary point k = (0.5, 0, −0.5) they have no splitting that is linear in k, or one with a coefficient under 0.05 eV Å."]}, "run_times": {"this_property": ["r²SCAN single point (40 atoms, 24 k-points): 13 s on 4 vCPUs (AMD EPYC).", "r²SCAN single point (40 atoms, 96 k-points): 18 s on 16 vCPUs (AMD EPYC).", "r²SCAN single point with band energies, 2 runs (40 atoms, 24 k-points): 22 s (bands at 70 k-points) and 32 s (bands at 45 k-points) on 16 vCPUs.", "r²SCAN+SOC single point with band energies (40 atoms, 24 k-points, with a search for the band edges over many further k-points): 2.1 min on 16 vCPUs (AMD EPYC).", "Together these used 54 vCPU-minutes."]}}